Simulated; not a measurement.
{"formula": "SrSeO4", "space_group": "P2_1/c", "property": "point defect", "of": {"defect": "Li on Sr's site"}, "method": {"name": "HSE06 supercell at one k-point, with the atoms held where r²SCAN left them after a search in PBEsol, and corrected for its size", "program": "VASP 6.6.1, with our DFT code for the band gap and the permittivities, and pydefect 0.10.1 for the correction", "known_error": "Only two deep acceptors' levels were checked, which were 0.06 and 0.13 eV deeper than measured; it binds localised holes less deeply than our study in r²SCAN, by up to 2 eV in the widest gaps."}, "notes": ["Charges from +3 to −1 were calculated, in a supercell of 72 atoms whose images lie 10.1 Å apart. There, at one mean-value k-point, away from Γ, VASP relaxed 14 defect structures with PBEsol, and then, with r²SCAN, the best at each charge that the defect held. A relaxation stops, often at its first step in the second functional, once it is predicted to gain under 4 meV more in the first or 8 meV in the second, and that gain is counted. One that runs out of steps may have up to 50 meV left. The size correction (after Kumagai and Oba) uses a static permittivity of 7.4 to 9.6 by axis.", "This Li has no valence electron left to give once the defect's charge is −1, so at +1 the further holes are on the host's atoms. Only the nearest neighbours are listed, so longer bonds may be left out.", "The remaining notes are on the crystal's structure and ground state.", "The gap in r²SCAN is typically 20 to 30% too narrow, by our tests."], "caution": "Some of these results are doubtful; see the notes after them.", "structure": {"cell": {"a": 6.871, "b": 7.355, "c": 8.665, "beta": 127.03}, "sites": [["Sr", "4e", 0.1787, 0.1567, 0.2795], ["Se", "4e", 0.3085, 0.665, 0.1935], ["O", "4e", 0.1165, 0.6621, 0.6148], ["O", "4e", 0.1913, 0.5047, 0.2469], ["O", "4e", 0.3287, 0.6099, 0.0194], ["O", "4e", 0.4108, 0.2152, 0.1241]], "relaxed_in": "r²SCAN", "starting_structure": "a measured one from the Crystallography Open Database"}, "values": {"host_band_gap_eV": 5.96, "stable_charges": [1, -1], "transition_levels": [{"charges": "+1/-1", "above_valence_band_eV": 1.15, "below_conduction_band_eV": 4.81}]}, "ground_state": {"method": "r²SCAN", "program": "our DFT code", "energy_above_hull_meV_per_atom": 0, "magnetic_order": "none"}, "notes_on_the_results": {"notes": ["VASP then ran HSE06 on three of the defect's structures and on the perfect cell, with the atoms held. Those are the states that were stable in r²SCAN or might become so, and the hybrid hasn't tested any other charge. The valence-band top is the perfect cell's highest level, moved by r²SCAN's step from its k-point to the true top, and the gap of 6.0 eV is HSE06's by our DFT code.", "As the Fermi level rises through the gap, the defect's charge goes from +1 to −1. (+1/−1) lies 1.15 eV above the valence-band top and 4.81 eV below the conduction-band bottom. It takes more than one electron at once (negative U), and there the charge 0 lies 0.37 eV higher.", "Counting from the valence-band top, the study from r²SCAN's energies, in the same gap, has (+1/0) unsettled at 0.60 eV; (0/−1) at 1.72 eV. That study's energy at a charge of 0 isn't plain r²SCAN's, whose self-interaction tends to spread a carrier. The trapped hole's energy is taken from its orbital, as calculated in the same structure without that carrier.", "At a charge of −1, it has 3 O at 1.96 to 2.07 Å, where Sr had 9 O at 2.57 to 2.99 Å (of which 6 O are now 2.91 to 3.71 Å away), and lies 0.9 Å off the site. At a charge of +1, it has 5 O at 1.96 to 2.63 Å, where Sr had 9 O at 2.57 to 2.99 Å (of which 4 O are now 3.02 to 3.89 Å away), and lies 1.1 Å off the site, and 2 O atoms have moved 1.1 to 1.3 Å off their sites, and two O have formed a bond of 1.44 Å.", "At a charge of +1, HSE06 leaves a force of 1.0 eV/Å, net of any in the perfect cell, on an atom, so that state might gain up to some tenths of an eV by relaxing. With self-interaction taken out, the study in r²SCAN traps a hole 1.72 eV from the valence-band top, at a charge of 0. Methods can differ by half an eV or more on such a carrier, even on one structure.", "HSE06 often makes so wide a gap too narrow, by a few tenths of an eV or, in the widest, by over 2 eV, so levels may lie further from one edge or both than is given, and one just inside the true gap may be missed."]}, "run_times": {"this_property": ["Our DFT code, r²SCAN single point (24 atoms, 36 k-points): 11 s on 4 vCPUs (AMD EPYC).", "Our DFT code, HSE06 single point with band energies (24 atoms, 20 k-points, bands at 1 k-point): 1.7 min on 16 vCPUs (Intel Xeon).", "Our DFT code, r²SCAN single point with band energies (24 atoms, 60 k-points, bands at 4 k-points): 24 s on 4 vCPUs (Intel Xeon Platinum 8488C).", "Our DFT code, r²SCAN DFPT Γ-point phonons, permittivity and Born charges with their ground state (24 atoms, 36 k-points, further k-points of its own for the field's response): 53 s on 16 vCPUs (AMD EPYC).", "pydefect, finite-size charge corrections, 25 runs: 2 to 5 s each on 4 vCPUs, summing to 85 s.", "Its runs, timed or not, include those on the perfect crystal, and the semilocal search for the defect's structures."]}}